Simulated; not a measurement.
{"formula": "Al2Si2O7", "space_group": "C2/c", "property": "point defect", "of": {"defect": "interstitial Si"}, "method": {"name": "HSE06 supercell at one k-point, with the atoms held where r²SCAN left them after a search in PBEsol, and corrected for its size", "program": "VASP 6.6.1, with our DFT code for the band gap and the permittivities, and pydefect 0.10.1 for the correction", "known_error": "This sort of defect wasn't checked systematically, but donors' levels deeper than 0.1 eV were 0.3 eV from measured ones on average, and anion vacancies' 0.5 eV."}, "notes": ["Charges from +4 to −2 were calculated, in a supercell of 88 atoms whose images lie 9.5 Å apart. There, at one mean-value k-point, away from Γ, VASP relaxed 26 defect structures with PBEsol, and then, with r²SCAN, the best at each charge that the defect held. A relaxation stops, often at its first step in the second functional, once it is predicted to gain under 4 meV more in the first or 8 meV in the second, and that gain is counted. One that runs out of steps may have up to 50 meV left. The size correction (after Kumagai and Oba) uses a static permittivity of 5.7 to 7.1 by axis.", "Each charge's spin was chosen at a k-point that splits degenerate levels, and in PBEsol unless another came close there, so a higher one may be the true one. Only its likeliest places were calculated, so a lower one may have been missed. Only the nearest neighbours are listed, so longer bonds may be left out.", "The remaining notes are on the crystal's structure and ground state.", "The gap in r²SCAN is typically 20 to 30% too narrow, by our tests."], "caution": "Some of these results are doubtful; see the notes after them.", "values": {"host_band_gap_eV": 7.19, "stable_charges": [4, 2, 0, -1, -2], "transition_levels": [{"charges": "+4/+2", "above_valence_band_eV": 3.05, "below_conduction_band_eV": 4.14}, {"charges": "+2/0", "above_valence_band_eV": 4.52, "below_conduction_band_eV": 2.67}, {"charges": "0/-1", "above_valence_band_eV": 5.09, "below_conduction_band_eV": 2.09}, {"charges": "-1/-2", "above_valence_band_eV": 5.76, "below_conduction_band_eV": 1.42}]}, "structure": {"cell": {"a": 6.91, "b": 7.656, "c": 9.4, "beta": 111.5}, "sites": [["Al", "8f", 0.1753, 0.0743, 0.4782], ["Si", "8f", 0.2386, 0.2533, 0.7953], ["O", "4e", 0, 0.6817, 0.25], ["O", "8f", 0.1078, 0.0901, 0.1055], ["O", "8f", 0.2144, 0.4209, 0.106], ["O", "8f", 0.2192, 0.2685, 0.366]], "relaxed_in": "r²SCAN", "starting_structure": "a calculated one from the Materials Project"}, "ground_state": {"method": "r²SCAN", "program": "our DFT code", "energy_above_hull_meV_per_atom": 8, "magnetic_order": "none"}, "notes_on_the_results": {"notes": ["VASP then ran HSE06 on seven of the defect's structures and on the perfect cell, with the atoms held. Those are the states that were stable in r²SCAN or might become so, and the hybrid hasn't tested any other charge. The valence-band top is the perfect cell's highest level, moved by r²SCAN's step from its k-point to the true top, and the gap of 7.2 eV is HSE06's by our DFT code.", "As the Fermi level rises through the gap, the defect's charge goes from +4 to +2, then 0, then −1, then −2. (+4/+2) lies 3.05 eV above the valence-band top and 4.14 eV below the conduction-band bottom. It takes more than one electron at once (negative U), and there the charge +3 lies 0.65 eV higher. (+2/0) lies 4.52 eV above the valence-band top and 2.67 eV below the conduction-band bottom. It takes more than one electron at once (negative U), and there the charge +1 lies 0.55 eV higher. (0/−1) lies 5.09 eV above the valence-band top and 2.09 eV below the conduction-band bottom. (−1/−2) lies 5.76 eV above the valence-band top and 1.42 eV below the conduction-band bottom.", "Counting from the valence-band top, the study from r²SCAN's energies, in the same gap, has (+4/+3) at 2.84 eV; (+3/+2) unsettled at 3.33 eV; (+2/0) at 4.50 eV; (0/−1) at 4.98 eV; (−1/−2) at 5.86 eV. That study's energy at a charge of +3 isn't plain r²SCAN's, whose self-interaction tends to spread a carrier. The trapped electron's energy is taken from its orbital, as calculated in the same structure without that carrier. Not all of that study's levels are settled.", "At a charge of +2, it has 3 O at 1.61 to 1.80 Å, and one O atom has moved 0.8 Å off its site. At a charge of 0, it has 1 O at 1.58 Å, and one O atom has moved 1.7 Å off its site. At a charge of +4, it has 6 O at 1.71 to 1.90 Å, and 2 Al atoms have moved 1.3 Å away from it. At a charge of −1, with one unpaired electron and 51% of the atoms' spin on one Si, it has 1 O at 1.62 Å, and one O atom has moved 2.0 Å off its site. At a charge of −2, it has 1 O at 1.69 Å, and one O atom has moved 2.0 Å off its site.", "With self-interaction taken out, the study in r²SCAN traps an electron 4.35 eV from the conduction-band bottom, at a charge of +3. Methods can differ by half an eV or more on such a carrier, even on one structure.", "At a charge of +4 at least one starting structure didn't settle, or rearranged the whole cell, and is left out.", "HSE06 often makes so wide a gap too narrow, by a few tenths of an eV or, in the widest, by over 2 eV, so levels may lie further from one edge or both than is given, and one just inside the true gap may be missed."]}, "run_times": {"this_property": ["Our DFT code, r²SCAN single point (22 atoms, 45 k-points): 8 s on 4 vCPUs (AMD EPYC).", "Our DFT code, HSE06 single point (22 atoms, 30 k-points): 32 s on 16 vCPUs (AMD EPYC).", "Our DFT code, r²SCAN single point with band energies (22 atoms, 108 k-points, bands at 4 k-points): 6 s on 16 vCPUs (AMD EPYC).", "Our DFT code, r²SCAN DFPT Γ-point phonons, permittivity and Born charges with their ground state (22 atoms, 45 k-points, further k-points of its own for the field's response): 4 s on one H100 GPU.", "pydefect, finite-size charge corrections, 38 runs: 2 to 4 s each on 4 vCPUs, summing to 93 s.", "Its runs, timed or not, include those on the perfect crystal, and the semilocal search for the defect's structures."]}}